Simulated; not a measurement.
{"formula": "Rb3Cu2Br2Cl5", "space_group": "I4/mmm", "property": "Bader charges", "method": {"name": "r²SCAN+U+rVV10 (U = 3 eV on Cu), with Bader's analysis of the density", "program": "our DFT code", "known_error": "In our tests on over 100 crystals, our DFT code's and VASP's mean charges of an element differed by 0.01 e in the median, and by about 0.3 e at most, in perchlorates, where our DFT code's match a calculation with all the electrons."}, "notes": ["Sites are numbered by element in the order of the structure's list, and are given only where an element's atoms differ by 0.05 e or more.", "A Bader charge is not an oxidation state: in a salt it's usually smaller, and in an alloy it also counts how the atoms share the space.", "Our own script averages the atoms' charges, and gives any maximum of the density on a bond between two like atoms of a non-metal or metalloid to those atoms.", "Electrons between the atoms, as in an electride, count as an atom's unless the density has a maximum there.", "The remaining notes are on the crystal's structure and ground state.", "r²SCAN+U+rVV10 can choose the wrong magnetic order, or give one to a crystal that really has none."], "caution": "The crystal's structure or ground state is in some doubt; see the notes after the results.", "structure": {"cell": {"a": 4.947, "c": 25.52}, "sites": [["Rb", "2a", 0, 0, 0], ["Rb", "4e", 0, 0, 0.1754], ["Cu", "4e", 0, 0, 0.4073], ["Br", "4e", 0, 0, 0.31], ["Cl", "2b", 0, 0, 0.5], ["Cl", "8g", 0, 0.5, 0.0904]], "relaxed_in": "r²SCAN+U+rVV10 (U = 3 eV on Cu)", "starting_structure": "a calculated one from the Alexandria database"}, "values": {"mean_charges_e": {"Rb": 0.86, "Cu": 0.93, "Br": -0.63, "Cl": -0.63}, "charges_of_unlike_sites_e": {"Cl1": -0.58, "Cl2": -0.65}, "mean_basin_volumes_Å3": {"Rb": 26.2, "Cu": 10.8, "Br": 40.6, "Cl": 25.8}}, "ground_state": {"method": "r²SCAN+U+rVV10", "program": "our DFT code", "energy_above_hull_meV_per_atom": 32, "magnetic_order": "antiferromagnetic"}, "notes_on_the_results": {"notes": ["The remaining notes are on the crystal's structure and ground state.", "The crystal comes out as a metal with its U, which suits insulators: a U favours moments, and an order of charges or orbitals that would open a gap can be missed."]}, "run_times": {"this_property": ["Our DFT code, r²SCAN+U+rVV10 single point with Bader charges (12 atoms, 288 k-points, spin-polarised): 71 s on 16 vCPUs (Intel Xeon)."]}}